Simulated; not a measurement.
{"film": "amorphous InGaZnO₄ of low density (5.24 g/cm³)", "defect": "one H in an oxygen vacancy", "method": "Plane-wave PAW DFT in VASP 6.6.1, with the potentials In_d, Ga_d_GW, Zn, O and H, at 450 eV, in a periodic amorphous cell of about 72 metal atoms, made self-consistent at the one k-point (¼, ¼, ¼). Each run begins with a rough one in PBEsol, which in a charged cell gives a BRMIX warning, as it starts from neutral atoms. Every run is a single point at a structure that r²SCAN relaxed in our DFT code, in a cell that a learned potential had quenched. A defect's structure is a minimum from a search about one site. It needn't be the lowest there, nor its charge the stable one. The cell has one defect for about 100 O, and a uniform background cancels any charge. Its O are matched to the perfect film's by the least movement, which also names any vacant site, and a distance from the defect is from the nearest of that site and its H. r²SCAN and LAK are meta-GGAs, and HSE06 is a screened hybrid. A shift is a core electron's binding energy, as XPS sees it, less its element's mean in the perfect cell. An initial-state shift has no hole, and is that of the depth of r²SCAN's 1s level, for the metals too. A shift with the hole comes from the cost in total energy of taking an electron from one atom's O 1s, In 3d, Ga 2p or Zn 2p shell and out of the cell, while the valence electrons relax, without spin, and the atoms and the other core electrons are held. That cost less the 1s level's depth is set against its mean over eight O, or two atoms of that metal, drawn at random from the perfect cell, and the difference is added to the initial-state shift. A defect's cell is aligned with the perfect one on the levels of the half of the atoms that lie furthest from the defect. The atoms described are any hydroxyl's O, the nearest metal to any H on metal and, where electrons are trapped, the nearby metal or pair of metals whose spheres gain most s electrons in r²SCAN. Beside an H, those must also match the metals that hold the electrons in our DFT code. If that leaves no O or no metal, the most changed one is added, which is that within 4 Å whose 1s level the defect moves most, up or down. In, Ga and Zn count as bonded to O within 2.65, 2.35 and 2.5 Å, and to H within 2.45, 2.2 and 2.25, and H to O within 1.3.", "film's_making": "The film is modelled by 8 cubic, periodic and stoichiometric cells of 168 atoms, with no surface and no hydrogen of their own. A learned potential cooled each from a melt, at 10 K/ps from 1,900 to 700 K, in a swollen box that it then released, which left it less dense, with wider voids. r²SCAN relaxed the cells to zero pressure, though a cube keeps a shear stress of about 1 GPa, and aged them: it put a vacancy (neutral, and +2) or a proton at each O, or a hydride beside each metal atom, relaxed, undid that and relaxed again, and kept any form that was over 0.04 eV lower with no O–O or metal–metal bond. A wider search can still find lower ones. A sputtered or ALD film isn't made so, and its structure may differ.", "known_errors": "An initial-state shift can have the wrong sign beside a defect: in our first 450 or so defects, r²SCAN's hole added 0.4 to 1.0 eV at a hydroxyl, and took 0.3 to 1.0 eV from a metal with trapped electrons, 0.2 ± 0.1 from a hydride's metal and 0.1 ± 0.2 from an O beside a vacancy. Beside a charged defect that was alone, with no free carriers, the shifts would be roughly 0.2 eV higher for each positive charge and lower for each negative one, which can be 100% of them, and that isn't added. The few drawn atoms leave the zero of the shifts with a hole unsure by about 0.04 eV, or 8% of a shift of 0.5 eV. In five defects' cells, a cutoff of 600 eV or four k-points moved r²SCAN's shifts by at most 0.01 eV, or 2% of their mean size. Between gases, such shifts were within about 5% of those of PySCF with all electrons, though each metal had only two or three gases. No larger cell was tried, and no second code has repeated a film.", "lab_check": "Against hydroxyls' measured O 1s shifts in eight crystalline hydroxides and oxyhydroxides, r²SCAN's were 14% (0.16 eV) off on average, mostly too small, which passes our bar of 25%. LAK's and HSE06's were 12% off. In amorphous InGaZnO₄, ZnGa₂O₄ and ZnAl₂O₄, seven separations of O 1s from a metal's line, less the same in that metal's own oxide, were 92% (0.23 eV) off in r²SCAN, which misses that bar, though the sources themselves scatter by 0.1 to 0.3 eV. The shifts of metal–metal bonds in GaSe and InSe had the right sign and were 33% too small, but are too few for a test. No shift at a vacancy or a hydride was checked.", "series": "XPS shifts: single H atoms in oxygen vacancies in amorphous InGaZnO₄ of low density (5.24 g/cm³)", "cell": {"name": "cell 2, site 87", "atoms_with_no_defect": "In24 Ga24 Zn24 O96", "side_Å": 13.11, "film's_density_g/cm³": 5.24}, "charge": "−1", "hydrogen_is": "H on metal", "metals_about_the_vacant_site_in_the_perfect_film": "In2Zn", "atoms_within_4_Å_of_the_defect_or_described_below,_by_their_numbers_in_this_cell,_xyz_in_Å": "the vacant site: 0.61 3.75 1.78; H 167: 0.00 0.00 0.00; Zn 63: 0.85 0.04 -1.28; In 0: 0.20 3.68 0.27; In 3: -0.23 4.99 2.75; Zn 64: -0.14 2.02 2.83; O 127: -0.87 2.09 1.04; O 90: 0.09 3.45 4.09; In 1: -2.24 0.82 0.16; Zn 51: -0.98 -2.26 -0.05; O 104: 0.29 -2.04 1.45; O 102: -2.06 -0.99 -1.10; Zn 68: 3.09 4.11 1.30; Ga 28: 0.47 -0.69 2.66; O 101: 1.42 0.83 2.28; O 84: 3.08 3.05 3.04; O 136: 2.35 -1.33 -1.20; O 81: -1.67 1.76 -1.81; Ga 39: 1.83 -2.46 0.35; O 164: 2.88 2.81 -0.13; O 76: 2.81 5.96 1.52; O 88: 0.20 -0.87 -3.04; O 140: 1.40 1.52 -2.41; O 144: -2.39 4.70 2.41; O 124: -1.63 4.39 -0.65; O 133: 0.58 -3.22 -0.92; In 23: 2.08 3.40 4.86; O 158: -2.91 -0.71 1.73; O 132: -0.94 0.35 3.37; O 122: 0.88 4.19 -1.70; O 106: 0.25 -6.06 3.04; In 22: -1.73 0.17 -3.10; O 126: 2.21 5.46 4.52; Ga 34: 3.13 1.23 2.71; In 15: 1.32 -5.74 1.21; O 107: -0.42 -6.16 0.08; O 128: 3.17 -1.65 1.50", "about_this_form": ["A wider search in r²SCAN has since found a lower form at this site and charge.", "Its H is bonded as at charge +1, and metals nearby trap the two further electrons. Except in Ga-rich films with no In, such forms nearly always lie over their site's form at +1 in HSE06, even with the Fermi level at the conduction edge."], "atoms": [{"line": "O 1s of atom 132", "is": "the most changed O within 4 Å", "neighbours_(and_how_many_O_each_metal_has)": "Ga at 1.78 Å (4 O), Ga at 1.89 Å (4 O), Zn at 1.93 Å (4 O)", "from_the_defect_Å": 3.51, "in_the_perfect_film": "Ga at 1.84 Å (4 O), Ga at 1.94 Å (4 O), Zn at 1.97 Å (4 O)", "moved_from_there_Å": 0.59, "initial-state_shift_in_r²SCAN_eV": -0.41, "of_which_the_change_from_the_perfect_film_eV": -0.69, "shift_with_the_hole_eV": {"r²SCAN": -0.08, "LAK": -0.09, "HSE06": -0.1}}, {"line": "Zn 2p of atom 63", "is": "the nearest metal to an H on metal", "neighbours": "O at 1.95, 2.03 and 2.09 Å; H at 1.53 Å; nearest metal Zn at 2.96 Å", "from_the_defect_Å": 1.53, "in_the_perfect_film": "O at 2.00, 2.00, 2.07, 2.11 and 2.18 Å; nearest metal Zn at 2.95 Å", "moved_from_there_Å": 1.32, "initial-state_shift_in_r²SCAN_eV": 0.53, "of_which_the_change_from_the_perfect_film_eV": 0.98, "shift_with_the_hole_eV": {"r²SCAN": 0.18, "LAK": 0.17, "HSE06": 0.12}}, {"line": "In 3d of atom 0", "is": "a metal with a share of the trapped electrons", "neighbours": "O at 2.06, 2.14 and 2.17 Å; nearest metal In at 2.84 Å", "from_the_defect_Å": 1.57, "in_the_perfect_film": "O at 2.04, 2.08, 2.13, 2.19 and 2.28 Å; nearest metal Ga at 3.04 Å", "moved_from_there_Å": 0.83, "s_electrons_gained_in_r²SCAN": 0.14, "initial-state_shift_in_r²SCAN_eV": 0.14, "of_which_the_change_from_the_perfect_film_eV": 0.38, "shift_with_the_hole_eV": {"r²SCAN": -0.46, "LAK": -0.48, "HSE06": -0.5}}, {"line": "In 3d of atom 3", "is": "a metal with a share of the trapped electrons", "neighbours": "O at 2.07, 2.13 and 2.21 Å; nearest metal In at 2.84 Å", "from_the_defect_Å": 1.78, "in_the_perfect_film": "O at 2.10, 2.10, 2.14, 2.25, 2.42 and 2.50 Å; nearest metal Zn at 2.89 Å", "moved_from_there_Å": 0.46, "s_electrons_gained_in_r²SCAN": 0.13, "initial-state_shift_in_r²SCAN_eV": 0.44, "of_which_the_change_from_the_perfect_film_eV": 0.05, "shift_with_the_hole_eV": {"r²SCAN": -0.14, "LAK": -0.15, "HSE06": -0.17}}], "other_atoms_within_4_Å": {"columns": "the atom (and its neighbours), its distance from the defect in Å, its initial-state shift in r²SCAN, and the change in that from the perfect film, in eV", "rows": ["Zn 64 (4 O) 2.16 -0.39 -0.48", "O 127 (In2Zn) 2.34 -0.89 -0.42", "O 90 (In2Zn, was In2Zn2) 2.39 -0.32 -0.32", "In 1 (6 O and 1 H, was 5 O) 2.39 0.26 0.11", "Zn 51 (4 O) 2.46 -0.05 0.34", "O 104 (Ga2Zn) 2.52 -0.01 -0.03", "O 102 (In3Zn, was In2Zn2) 2.54 0.01 0.31", "Zn 68 (4 O, was 5 O) 2.55 -0.14 0.41", "Ga 28 (4 O) 2.79 -0.27 -0.18", "O 101 (Ga2Zn) 2.81 -0.49 -0.22", "O 84 (InGaZn) 2.86 -0.31 -0.03", "O 136 (InGa2Zn, was InGa2) 2.95 0.49 0.52", "O 81 (In3Zn, was In2Zn2) 3.03 0.17 0.46", "Ga 39 (5 O) 3.09 -0.29 0.28", "O 164 (Ga2Zn, was InGa2Zn) 3.11 -0.06 0.14", "O 76 (In2Zn) 3.13 -0.30 0.20", "O 88 (In2Zn2, was InGaZn2) 3.17 0.06 0.33", "O 140 (InGaZn2) 3.17 0.11 0.56", "O 144 (In2Ga) 3.21 0.11 -0.06", "O 124 (In3Zn) 3.37 -0.72 -0.43", "O 133 (InGaZn) 3.40 -0.51 0.30", "In 23 (5 O) 3.43 0.01 0.01", "O 158 (InGa2) 3.47 0.12 0.06", "O 122 (In3) 3.52 -0.12 0.20", "O 106 (In4) 3.55 0.32 0.08", "In 22 (5 O) 3.56 0.19 -0.07", "O 126 (In3, was In4) 3.60 -0.61 -0.34", "Ga 34 (4 O) 3.68 -0.24 0.00", "In 15 (4 O) 3.73 0.30 0.13", "O 107 (In2Ga) 3.76 0.25 -0.05", "O 128 (Ga2Zn) 3.87 -0.48 0.13"]}, "initial-state_shifts_in_r²SCAN_of_the_cell's_95_O": {"mean_change_from_the_perfect_film_of_the_22_within_4_Å_eV": 0.03, "greatest_eV": {"here": 1.1, "at_the_same_sites_in_the_perfect_film": 0.97}, "number_over_+0.8_eV": {"here": 1, "at_the_same_sites_in_the_perfect_film": 1}}, "rough_addition_to_the_shifts_beside_the_defect_if_it_were_alone,_with_no_background_or_free_carriers,_as_a_point_charge_in_the_film's_calculated_static_permittivity_eV": -0.26, "mean_seconds_for_one_hole_on_16_vCPUs,_with_the_last_two_starting_from_r²SCAN's_orbitals": {"the start in PBEsol": 251, "r²SCAN": 435, "LAK": 490, "HSE06": 2667}, "run_times": ["r²SCAN ground state, with core levels and field gradients, in VASP, 2 runs (168 atoms): 740 to 1,088 s each on 16 vCPUs (AMD EPYC, Intel Xeon).", "single points with a core hole in r²SCAN, then LAK, then HSE06, in VASP, 4 runs (168 atoms): 2,592 to 4,572 s each on 16 vCPUs (AMD EPYC, Intel Xeon).", "LAK ground state, with core levels and field gradients, in VASP (168 atoms): 823 s on 16 vCPUs (AMD EPYC).", "HSE06 ground state, with core levels and field gradients, in VASP (168 atoms): 3,037 s on 16 vCPUs (Intel Xeon)."]}